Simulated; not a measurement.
{"formula": "CrPO4", "space_group": "Imma", "property": "phonon spectrum", "method": {"name": "harmonic phonons by finite displacements in r²SCAN+U", "program": "The DFT code for the forces and phonopy 4.13 for the interpolation, with our own scripts for the force constants and sums", "known_error": "In our tests of r²SCAN on magnetic insulators, mostly with a U, the highest optical frequency at Γ, without any longitudinal shift, was typically 1% from the measured one and at worst 35% (17 crystals), and the entropy, which lacks the spins' part, up to 22% too low (4)."}, "notes": ["The force constants are from frozen waves at 5 distinct wavevectors, on a superlattice that is at least 12 Å across.", "The LO–TO splitting is from Born charges and ε∞ found by perturbation theory with PBEsol+U, on the crystal as relaxed in PBEsol+U, with a U of 2.8 eV on Cr, so the longitudinal modes and the highest frequency are less sure than the rest.", "The optical frequencies at Γ are without the shift of the longitudinal modes.", "The sums over the modes are given whether or not the crystal survives to each temperature, and leave out anharmonicity, thermal expansion and the spins' part.", "An instability between the calculated wavevectors could be missed, as could a weak one to a uniform strain.", "The Debye temperature is that of a Debye spectrum with the same mean frequency, and can lie far from the usual one, which rests on the sound waves.", "The dispersion's lines are in the reciprocal axes of the conventional cell, and run from Γ up to the wave that doubles the primitive cell. A point with * is interpolated, which is least sure for the lowest branches, and can make a real mode imaginary. At ζ = 0 the longitudinal modes have their shift for that direction. Only the lowest and the highest modes are listed, and … stands for the rest.", "Wavevectors q are in the reciprocal axes of the conventional cell. After ≡ comes the shortest equivalent one.", "The remaining notes are on the crystal's structure and ground state.", "In our tests on oxides, the gap in r²SCAN with a U missed measured ones by 0.5 eV on average, and was about as often too wide as too narrow.", "r²SCAN+U can choose the wrong magnetic order, or give one to a crystal that really has none."], "values": {"has_imaginary_modes": false, "highest_frequency_cm-1": 1282, "optical_frequencies_at_gamma_cm-1": [97, 142, 143, 144, 156, 162, 162, 173, 176, 184, 198, 216, 226, 232, 232, 232, 236, 236, 242, 245, 254, 256, 258, 265, 268, 270, 271, 279, 288, 296, 312, 315, 315, 331, 334, 349, 349, 351, 355, 360, 361, 373, 405, 410, 413, 422, 423, 425, 426, 435, 440, 446, 454, 455, 457, 457, 461, 520, 529, 535, 536, 538, 542, 543, 555, 561, 568, 573, 576, 577, 584, 598, 599, 600, 621, 627, 636, 678, 682, 691, 696, 829, 835, 839, 894, 903, 904, 906, 914, 923, 931, 947, 964, 1046, 1071, 1114, 1126, 1135, 1145, 1158, 1168, 1171, 1172, 1178, 1191], "highest_longitudinal_frequency_at_gamma_cm-1": 1276, "frequencies_at_zone_boundary_cm-1": {"q = (0, 0, 1) ≡ (0, 1, 0)": [73, 75, 102, 110, 121, 127, 133, 143, 149, 166, 180, 198, 202, 203, 212, 221, 221, 228, 229, 233, 241, 245, 246, 248, 251, 255, 259, 262, 283, 287, 291, 296, 297, 299, 302, 310, 321, 327, 334, 335, 348, 359, 384, 388, 394, 406, 406, 415, 416, 417, 423, 426, 426, 431, 444, 447, 455, 456, 459, 486, 526, 527, 529, 536, 540, 550, 552, 553, 559, 570, 573, 574, 584, 587, 597, 598, 602, 616, 638, 653, 676, 686, 693, 716, 828, 834, 839, 887, 897, 905, 915, 919, 920, 948, 970, 996, 1050, 1081, 1117, 1125, 1128, 1142, 1160, 1167, 1168, 1181, 1185, 1215], "q = (1/2, 1/2, 0)": [75, 75, 97, 97, 138, 138, 143, 143, 153, 153, 168, 168, 207, 207, 220, 220, 233, 233, 240, 240, 243, 243, 247, 247, 248, 248, 261, 261, 275, 275, 287, 287, 295, 295, 308, 308, 334, 334, 341, 341, 359, 359, 370, 370, 398, 398, 408, 408, 413, 413, 428, 428, 439, 439, 447, 447, 461, 461, 468, 468, 528, 528, 540, 540, 547, 547, 550, 550, 561, 561, 577, 577, 583, 583, 599, 599, 609, 609, 641, 641, 684, 684, 695, 695, 836, 836, 865, 865, 904, 904, 916, 916, 948, 948, 965, 965, 1057, 1057, 1119, 1119, 1161, 1161, 1166, 1166, 1177, 1177, 1181, 1181], "q = (1/2, 0, 1/2)": [80, 97, 136, 136, 149, 161, 164, 167, 171, 174, 183, 188, 189, 195, 208, 212, 219, 225, 226, 233, 242, 251, 251, 262, 273, 276, 279, 280, 286, 292, 308, 308, 314, 317, 319, 319, 327, 340, 347, 350, 355, 355, 355, 364, 376, 379, 380, 394, 398, 412, 416, 433, 435, 435, 439, 446, 447, 452, 457, 471, 535, 537, 539, 542, 547, 549, 556, 558, 558, 567, 571, 573, 581, 581, 589, 590, 602, 623, 637, 638, 686, 692, 697, 703, 832, 834, 864, 867, 900, 905, 919, 921, 928, 945, 955, 955, 1050, 1078, 1099, 1101, 1102, 1113, 1126, 1185, 1219, 1229, 1260, 1266], "q = (0, 1/2, 1/2)": [103, 111, 117, 140, 144, 157, 162, 174, 176, 180, 184, 188, 197, 197, 198, 203, 210, 231, 234, 237, 245, 245, 249, 253, 257, 272, 283, 286, 297, 299, 301, 312, 315, 317, 317, 320, 320, 325, 340, 352, 352, 359, 364, 368, 373, 382, 387, 387, 400, 418, 418, 423, 435, 435, 444, 444, 445, 453, 469, 471, 525, 532, 542, 545, 551, 552, 553, 554, 565, 566, 570, 574, 580, 584, 587, 591, 612, 613, 633, 649, 682, 692, 695, 705, 832, 832, 860, 865, 901, 909, 915, 922, 927, 948, 952, 958, 1056, 1061, 1099, 1101, 1104, 1105, 1165, 1168, 1217, 1229, 1251, 1278]}, "dispersion_cm-1": {"(ζ, 0, 0)": {"ζ = 0": [0, 0, 0, 97, 142, 143, 144, 156, 162, 162, 173, 176, 184, 198, 216, 226, 232, 232, "…", 1168, 1171, 1172, 1178, 1191], "ζ = 1/2*": [64, 71, 93, 115, 126, 132, 139, 143, 148, 158, 174, 175, 198, 203, 214, "…", 1168, 1169, 1180, 1180, 1202], "ζ = 1": [73, 75, 102, 110, 121, 127, 133, 143, 149, 166, 180, 198, 202, 203, 212, "…", 1167, 1168, 1181, 1185, 1215]}, "(0, ζ, 0)": {"ζ = 0": [0, 0, 0, 97, 142, 143, 144, 156, 162, 162, 173, 176, 185, 198, 216, 226, 232, 232, "…", 1171, 1172, 1178, 1191, 1207], "ζ = 1/2*": [46, 57, 86, 103, 127, 144, 144, 147, 155, 157, 164, 184, 209, 213, 219, 222, "…", 1168, 1170, 1175, 1179, 1212], "ζ = 1": [73, 75, 102, 110, 121, 127, 133, 143, 149, 166, 180, 198, 202, 203, 212, "…", 1167, 1168, 1181, 1185, 1215]}, "(0, 0, ζ)": {"ζ = 0": [0, 0, 0, 97, 142, 143, 144, 156, 162, 162, 173, 176, 184, 198, 216, 226, 232, 232, "…", 1168, 1172, 1178, 1191, 1276], "ζ = 1/2*": [108, 109, 123, 136, 141, 143, 154, 155, 171, 188, 189, 189, 193, 201, 208, "…", 1186, 1217, 1233, 1251, 1278], "ζ = 1": [73, 75, 102, 110, 121, 127, 133, 143, 149, 166, 180, 198, 202, 203, 212, "…", 1167, 1168, 1181, 1185, 1215]}}, "density_of_states": {"bin_width_cm-1": 100, "percent_of_modes": [2, 11, 18, 13, 12, 15, 7, 1, 4, 7, 2, 6, 3]}, "mean_frequency_cm-1": 522, "mean_frequency_by_element_cm-1": {"Cr": 321, "P": 638, "O": 543}, "debye_temperature_of_the_mean_frequency_K": 1002, "widest_gap_cm-1": 112, "branch_groups": [{"branches": 60, "range_cm-1": [0, 492], "kinetic_energy_percent": {"O": 61, "Cr": 27, "P": 12}}, {"branches": 24, "range_cm-1": [514, 716], "kinetic_energy_percent": {"O": 77, "P": 16}}, {"branches": 12, "range_cm-1": [828, 1013], "kinetic_energy_percent": {"O": 74, "P": 25}}, {"branches": 2, "range_cm-1": [1046, 1084], "kinetic_energy_percent": {"O": 80, "P": 19}}, {"branches": 10, "range_cm-1": [1097, 1282], "kinetic_energy_percent": {"O": 65, "P": 35}}], "zero_point_energy_meV_per_atom": 97.1, "vibrational_free_energy_meV_per_atom": {"50 K": 97, "100 K": 96, "200 K": 91, "298 K": 81, "600 K": 18, "1000 K": -115}, "vibrational_entropy_J_per_K_mol_atoms": {"50 K": 0.4, "100 K": 2.2, "200 K": 7.6, "298 K": 13.0, "600 K": 26.1, "1000 K": 37.6}, "isochoric_heat_capacity_J_per_K_mol_atoms": {"50 K": 1.1, "100 K": 4.7, "200 K": 11.3, "298 K": 15.6, "600 K": 21.4, "1000 K": 23.5}, "isochoric_specific_heat_at_298_K_J_per_g_K": 0.636, "mean_on_site_force_constant_N_per_m": {"Cr": 380, "P": 986, "O": 367}, "rms_displacement_along_one_axis_at_298_K_Å": {"Cr": 0.058, "P": 0.059, "O": 0.076}, "rms_displacement_along_one_axis_at_0_K_Å": {"Cr": 0.036, "P": 0.038, "O": 0.053}, "rms_displacement_by_axis_at_298_K_Å": {"Cr": {"a": 0.059, "b": 0.056, "c": 0.059}, "P": {"a": 0.062, "b": 0.056, "c": 0.058}, "O": {"a": 0.081, "b": 0.072, "c": 0.076}}}, "structure": {"cell": {"a": 10.451, "b": 12.935, "c": 6.316}, "sites": [["Cr", "4a", 0, 0, 0], ["Cr", "8g", 0.25, 0.1343, 0.25], ["P", "4e", 0, 0.25, 0.0823], ["P", "8g", 0.25, 0.5732, 0.25], ["O", "8h", 0, 0.1506, 0.9563], ["O", "8i", 0.1223, 0.25, 0.2271], ["O", "16j", 0.1389, 0.0096, 0.2151], ["O", "16j", 0.224, 0.1362, 0.5557]], "relaxed_in": "r²SCAN+U (U = 1 eV on Cr)", "starting_structure": "a measured one from the Crystallography Open Database"}, "ground_state": {"method": "r²SCAN+U", "program": "dft", "energy_above_hull_meV_per_atom": 0, "magnetic_order": "antiferromagnetic"}, "notes_on_the_results": {"notes": ["The zone's boundary is listed only where a wave doubles the cell. The softest mode there has 42% of its kinetic energy on Cr, 41% on O and 17% on P, and moves the atoms mostly along c.", "The forces are those of its calculated antiferromagnetic order at 0 K."]}, "run_times": {"this_property": ["r²SCAN+U single point, 138 runs (spin-polarised): from 55 s (72 atoms, 32 k-points) to 8.1 min (144 atoms, 16 k-points) on 16 vCPUs (AMD EPYC), summing to 6.0 h.", "PBEsol+U single point, 2 runs (72 atoms, spin-polarised): 19 s (12 k-points) and 42 s (54 k-points) on 16 vCPUs (AMD EPYC).", "PBEsol+U relaxation (72 atoms, 12 k-points, spin-polarised, 6 steps): 37 s on 16 vCPUs (AMD EPYC).", "PBEsol+U single point with band energies, 2 runs (72 atoms, 54 k-points, spin-polarised): 50 s (bands at 12 k-points) and 93 s (bands at 41 k-points) on 16 vCPUs (AMD EPYC).", "PBEsol+U DFPT permittivity and Born charges with their ground state (72 atoms, 24 k-points, 96-point k-mesh for the field's response in a reduced basis, spin-polarised): 17 min on 32 vCPUs (AMD EPYC).", "phonopy, phonon spectrum and thermal properties from given force constants (36 atoms): 10 s on 4 vCPUs (AMD EPYC).", "phonopy, phonon density of states from given force constants (36 atoms): 5 s on 4 vCPUs (AMD EPYC).", "phonopy, phonon dispersion from given force constants (36 atoms): 3 s on 4 vCPUs (AMD EPYC).", "Together these used 106 vCPU-hours."]}}